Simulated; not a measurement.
{"formula": "Ba2SrPt4Sb3", "space_group": "P-4m2", "property": "relaxed structure and formation energy", "method": {"name": "r²SCAN+rVV10", "program": "our DFT code"}, "notes": ["A learned potential took the relaxation's first steps, and DFT finished it. No distortion of lower symmetry was looked for, except any that an order of spins or orbitals brings, so the crystal may be unstable against one.", "The values with spin–orbit coupling rest on a further run, with no atom moved. All the others leave it out. In our tests on six compounds, our DFT code and VASP differed by 0.01 eV per atom on average in the coupling's effect on the formation energy.", "The hull is built from a list of measured and predicted phases of these elements, in the same method. Most of those were relaxed by a learned potential and then loosely by DFT, which in a few left the potential's cell as it was.", "In our tests the cohesive energies of 22 transition metals missed by 0.4 eV per atom on average, and a compound carries its elements' errors in proportion.", "The states at the Fermi level are averaged over about 0.1 eV.", "A label such as Pt1 counts that element's sites, in the structure's order.", "The formation energy is relative to bcc Ba, fcc Sr (ferromagnetic in r²SCAN+rVV10, unlike the real metal; the moments lower that metal by about 8 meV per Sr atom), fcc Pt and rhombohedral Sb.", "Our list of phases has no other structure of this formula, so none was compared."], "structure": {"cell": {"a": 4.763, "c": 11.065}, "sites": [["Ba", "2g", 0, 0.5, 0.2688], ["Sr", "1a", 0, 0, 0], ["Pt", "1c", 0.5, 0.5, 0.5], ["Pt", "1d", 0, 0, 0.5], ["Pt", "2g", 0, 0.5, 0.8526], ["Sb", "1b", 0.5, 0.5, 0], ["Sb", "2g", 0, 0.5, 0.6155]], "relaxed_in": "r²SCAN+rVV10", "before_relaxation": {"source": "a calculated one from the Alexandria database", "space_group": "P-4m2", "cell": {"a": 4.81, "c": 11.308}, "sites": [["Ba", "2g", 0, 0.5, 0.2698], ["Sr", "1a", 0, 0, 0], ["Pt", "1c", 0.5, 0.5, 0.5], ["Pt", "1d", 0, 0, 0.5], ["Pt", "2g", 0, 0.5, 0.8499], ["Sb", "1b", 0.5, 0.5, 0], ["Sb", "2g", 0, 0.5, 0.6152]]}}, "values": {"formation_energy_eV_per_atom": -0.904, "energy_above_hull_meV_per_atom": 101, "cohesive_energy_eV_per_atom": 4.83, "band_gap_eV": 0.0, "states_at_fermi_level_per_eV_per_atom": 0.42, "unenhanced_sommerfeld_coefficient_mJ_per_K2_per_mol_of_atoms": 0.99, "density_g_per_cm3": 9.97, "volume_Å3_per_atom": 25.1, "magnetic_order": "none", "formation_energy_with_spin_orbit_eV_per_atom": -0.865, "band_gap_with_spin_orbit_eV": 0.0, "states_at_fermi_level_with_spin_orbit_per_eV_per_atom": 0.42, "dimensions_of_bonding": 3, "is_polar": false, "nearest_neighbours_Å": {"Pt–Sb": 2.62, "Sr–Pt": 2.89, "Ba–Pt": 3.5}, "neighbours": {"Ba": "8 Pt (4 at 3.50 and 4 at 3.63 Å), 7 Sb (4 at 3.60, 2 at 3.81 and 1 at 3.84 Å) and 2 Sr at 3.81 Å", "Sr": "4 Pt at 2.89 Å, 4 Sb at 3.37 Å and 4 Ba at 3.81 Å [distorted cuboctahedron]", "Pt1 and Pt2": "4 Sb at 2.70 Å, 4 Pt at 3.37 Å and 4 Ba at 3.50 Å", "Pt3": "3 Sb (1 at 2.62 and 2 at 2.89 Å), 2 Sr at 2.89 Å and 4 Ba at 3.63 Å", "Sb1": "4 Pt at 2.89 Å, 4 Sr at 3.37 Å and 4 Ba at 3.81 Å [distorted cuboctahedron]", "Sb2": "5 Pt (1 at 2.62 and 4 at 2.70 Å) and 4 Ba at 3.60 Å [1 more Ba at 3.84 Å]"}, "lowest_mixture_of_other_formulas": [{"formula": "BaPtSb", "space_group": "P-6m2", "share_of_atoms": 0.45, "formation_energy_eV_per_atom": -1.071, "structure_is_from": "the Materials Project"}, {"formula": "BaPt2Sb2", "space_group": "C2/m", "share_of_atoms": 0.25, "formation_energy_eV_per_atom": -0.894, "structure_is_from": "our own calculations"}, {"formula": "SrPt2", "space_group": "Fd-3m", "share_of_atoms": 0.15, "formation_energy_eV_per_atom": -0.928, "structure_is_from": "the Materials Project"}, {"formula": "SrPtSb", "space_group": "I4_1md", "share_of_atoms": 0.15, "formation_energy_eV_per_atom": -1.065, "structure_is_from": "Alexandria"}], "energy_above_that_mixture_meV_per_atom": 101}, "notes_on_the_results": {"notes": ["No lower state came from starting with parallel or opposed spins."], "on_the_method": {"known_error": "On compounds with a large volume per atom in our tests, it missed measured formation enthalpies by 0.06 eV per atom and volumes by 1.7% on average. Its competing phases and elements may have used any of our builds. Put on one zero, their energies agreed within 0.13 meV per atom in nine of ten, but about one magnetic run in fifty ended in another state."}}, "run_times": {"relaxation_and_ground_state": ["The learned potential PET-MAD, first guess at the structure, which DFT may not use (10 atoms): 10 s on 4 vCPUs (AMD EPYC).", "Our DFT code, r²SCAN+rVV10 single point, 7 runs (10 atoms): from 18 s (32 k-points, spin-polarised) to 43 s (384 k-points) on 4 vCPUs (Intel Xeon), summing to 3.2 min.", "Our DFT code, r²SCAN+rVV10 single point, 2 runs (20 atoms, 64 k-points, spin-polarised, light settings): 12 to 15 s each on 16 vCPUs.", "Our DFT code, r²SCAN+rVV10 relaxation (10 atoms, 144 k-points, 5 steps): 15 s on 16 vCPUs (Intel Xeon).", "Our DFT code, r²SCAN+rVV10 single point with band energies (10 atoms, 192 k-points, bands at 101 k-points): 12 s on 16 vCPUs (Intel Xeon).", "Our DFT code, r²SCAN+rVV10 single point with density of states (10 atoms, 72 k-points, 576-point k-mesh for the density of states): 9 s on 16 vCPUs (Intel Xeon).", "Our DFT code, r²SCAN+rVV10+SOC single point with density of states (10 atoms, 72 k-points, 576-point k-mesh for the density of states): 51 s on 16 vCPUs (Intel Xeon).", "Together these used 44 vCPU-minutes."]}}